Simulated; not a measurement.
{"subject": "Diffusion of As along the coincidence interface of Cu(111) with Ru(0001)", "series": ["Solutes and the host's own atoms diffusing along the coincidence interface of Cu(111) with Ru(0001), in which the moving element changes", "Diffusion of As along interfaces of Cu (fcc), in which the liner or cap changes"], "method": "Plane-wave PAW r²SCAN, at a cutoff of 450 eV, with no spin–orbit coupling, zero-point energy, tunnelling or entropy. The periodic cell has 417 sites and one defect, 15.8 Å from its images. Its size is fixed, as are the atoms at its second interface, 14.7 Å away through the Cu and 8.7 Å on the other side. The perfect crystal's cell has 108 sites, and meshes that are about as dense. A learned potential proposed the defect's forms and the hops between them, some of several atoms at once, from 4.5 Å into the Cu, where heights are negative, to 1.0 Å beyond the interface. The guest wasn't tried on the sites of the Ru or inside that, where it may lie lower. An optimiser of ours then relaxed on r²SCAN's forces the forms that might be lowest, and the forms and saddles of the lowest routes, aiming at 0.03 eV/Å, on 2 k-points and with a Gaussian smearing of 0.25 eV. Those runs had no spin. It passed by those of the host's hops that the potential, corrected by the case's DFT results, put about 0.3 eV or more under their route's top. For some lesser hop it found only a path that stays under the route's top, and no saddle. Hops in which atoms pass from site to site in a ring round the cell were left out. Each relaxed hop was traced from end to end, in steps that move no atom by more than about 1 Å, so a short one may have no points but its ends and its top. No frequencies were calculated. Each energy is a single point on 12 k-points, with a search for lower electronic states, extrapolated from a smearing of 0.15 eV. There the program solves a few k-points and interpolates to the rest, and the search's trials take a coarser mesh. The other methods are such single points on r²SCAN's deciding structures, on 12 k-points, scaled to their own volume of Cu: PBEsol (360 eV, lengths × 0.9964) and RPBE (360 eV, lengths × 1.0269). Lengths, charges and moments are r²SCAN's. A route is a chain of hops that carries As on without end, at least partly along the named direction, and its migration barrier is its highest point over that defect's lowest form. A guest and its vacancy or extra atom travel together, within about half the cell's width, so routes on which they part are left out. Each activation energy counts from the lowest state in its own cell, so where the interface binds the mover it can have a higher one than the crystal and still carry more. An activation energy adds the cost of forming that defect from the lowest state of As in the same cell, with the host's atoms taken from or given to the perfect crystal.", "known_errors": "In random cases without a gap, a second search, twice as hard and on another potential, changed the easiest direction's value by 0.03 eV on average (2% of the mean value), and by over 0.1 eV in 4 of 32, and the other direction's by 0.02 eV on average (1% of the mean value), and by over 0.1 eV in 3 of 32. In tests, mostly of metals' grain boundaries, a new search in a cell of about twice the area changed the easiest direction's value by 0.15 eV on average (8% of the mean value), and by over 0.1 eV in 7 of 12, and the other direction's by 0.13 eV on average (6% of the mean value), and by over 0.1 eV in 3 of 11. One ordered boundary or interface at 0 K isn't a real one, which is more disordered and has many routes.", "lab_check": "This sort missed its lab check, of activation energies along wires' interfaces. Differences between liners or caps were off by 0.39 eV, or 128% of their measured size. Real liners and caps are often amorphous, and ours are crystals.", "clean_interface": {"method": "r²SCAN", "surface_cells_of_wire_and_partner": [13, 12], "angle_between_their_shortest_lattice_vectors_deg": 16.1, "wire_strain_percent": 0, "partner_principal_strains_percent": [-2.7, -2.7], "wire_thickness_A": 14.7, "partner_thickness_A": 8.7, "wire_atoms_in_a_full_layer": 13, "wire_atoms_added_at_the_interface": 0, "wires_outer_layers": [{"atoms": 13, "spacing_from_the_partners_first_layer_A": 2.29}], "pairs_across_the_interface": {"Cu-Ru": {"shortest_A": 2.47, "within_3.34_A": {"pairs_per_nm2": 58.4, "mean_A": 2.85}}}, "work_of_separation_J_m2": 3.27, "work_of_parting_one_layer_within_the_wire_J_m2": 3.22, "found_by": "learned potentials' searches over translations and the number of the wire's atoms, with the lowest forms relaxed in r²SCAN. The orientation and termination were chosen, and the interface was kept sharp."}, "doubts": ["This cell has three times the area of our usual one for this interface, in which a defect can join its own image, so other movers' values in that one aren't strictly comparable."], "in_the_perfect_crystal": [{"defect": "As on a site", "searched": {"PET-MAD": {"starts": 5, "forms": 1}, "r²SCAN": {"forms": 1}}, "forms": [{"form": "A", "As": {"neighbours_A": {"Cu": [2.56, 2.57, 2.57, 2.57, 2.57, 2.57, 2.57, 2.57, 2.57, 2.57, 2.57, 2.57]}, "next_atom_beyond_those_A": 3.6, "Voronoi_volume_A3": 12.0, "from_the_nearest_Cu_site_A": 0.0, "Bader_charge_e": -0.37}, "over_the_lowest_form_eV": {"r²SCAN": 0.0}}], "lowest_form_over_the_lowest_state_of_As_here_eV": {"r²SCAN": 0.0, "PBEsol": 0.0, "RPBE": 0.0}}, {"defect": "As in place of Cu, with one Cu vacancy", "searched": {"PET-MAD": {"starts": 20, "forms": 5, "paths": 10}, "r²SCAN": {"forms": 1, "paths": 2, "further_tops_looked_at": 1}}, "forms": [{"form": "A", "As": {"neighbours_A": {"Cu": [2.51, 2.51, 2.51, 2.51, 2.56, 2.56, 2.6, 2.6, 2.6, 2.6, 2.61]}, "next_atom_beyond_those_A": 3.53, "Voronoi_volume_A3": 12.9, "from_the_nearest_Cu_site_A": 0.09, "Bader_charge_e": -0.37}, "emptiest_Cu_site_before_it_was_emptied": {"neighbours_A": {"Cu": [2.53, 2.53, 2.53, 2.53, 2.53, 2.53, 2.53, 2.53, 2.53, 2.53, 2.53, 2.53]}, "next_atom_beyond_those_A": 3.58, "Voronoi_volume_A3": 11.4}, "nearest_atom_to_that_site_now_A": 2.44, "As_to_that_A": 2.44, "over_the_lowest_form_eV": {"r²SCAN": 0.0}}], "lowest_form_over_the_lowest_state_of_As_here_eV": {"r²SCAN": 0.84, "PBEsol": 0.96, "RPBE": 0.75}, "main_hops": [{"hop": 1, "between_forms": ["A", "A"], "atoms_that_move_A": [["As", 2.36]], "As_at_the_top": {"neighbours_A": {"Cu": [2.33, 2.33, 2.34, 2.34, 2.77, 2.77, 2.77, 2.78]}, "next_atom_beyond_those_A": 3.34, "Voronoi_volume_A3": 14.7, "Bader_charge_e": -0.25}, "top_over_its_two_ends_eV": {"r²SCAN": [0.58, 0.58]}, "top_over_the_lowest_form_eV": {"r²SCAN": 0.58}}, {"hop": 2, "between_forms": ["A", "A"], "atoms_that_move_A": [["Cu", 2.52]], "Cu_at_the_top": {"neighbours_A": {"Cu": [2.32, 2.35, 2.36, 2.69, 2.7, 2.79, 2.79], "As": [2.33]}, "next_atom_beyond_those_A": 3.29, "Voronoi_volume_A3": 14.6, "Bader_charge_e": 0.12}, "top_over_its_two_ends_eV": {"r²SCAN": [0.8, 0.8]}, "top_over_the_lowest_form_eV": {"r²SCAN": 0.8}}], "lowest_route_in_any_direction": {"hops_in_a_repeat": 4, "repeat_A": 2.53, "highest_hop": 2, "migration_barrier_eV": {"r²SCAN": 0.8, "PBEsol": 0.82, "RPBE": 0.68}}}, {"defect": "As as an interstitial, or on a site beside an interstitial Cu atom", "not_calculated": "The learned potential put this defect's forms, and any routes that it found, over 1 eV above another's."}], "at_the_interface": [{"defect": "As on a site", "searched": {"PET-MAD": {"starts": 26, "forms": 10}, "r²SCAN": {"forms": 6}}, "forms": [{"form": "A", "As": {"height_A": -1.08, "neighbours_A": {"Cu": [2.43, 2.48, 2.52, 2.54, 2.6, 2.6, 2.73, 2.73, 2.76], "Ru": [2.43, 2.79, 3.02]}, "next_atom_beyond_those_A": 3.43, "Voronoi_volume_A3": 12.7, "from_the_nearest_Cu_site_A": 0.08, "Bader_charge_e": -0.28}, "over_the_lowest_form_eV": {"r²SCAN": 0.0}}, {"form": "B", "As": {"height_A": -0.95, "neighbours_A": {"Cu": [2.53, 2.53, 2.53, 2.65, 2.65, 2.65, 2.68, 2.68, 2.69], "Ru": [2.59, 2.6, 2.6]}, "next_atom_beyond_those_A": 3.72, "Voronoi_volume_A3": 12.6, "from_the_nearest_Cu_site_A": 0.13, "Bader_charge_e": -0.32}, "over_the_lowest_form_eV": {"r²SCAN": 0.04}}], "lowest_form_over_the_lowest_state_of_As_here_eV": {"r²SCAN": 0.0, "PBEsol": 0.0, "RPBE": 0.0}}, {"defect": "As in place of Cu, with one Cu vacancy", "searched": {"PET-MAD": {"starts": 280, "forms": 240, "paths": 180}, "r²SCAN": {"forms": 14, "paths": 8, "further_tops_looked_at": 5}}, "forms": [{"form": "A", "As": {"height_A": -1.06, "neighbours_A": {"Ru": [2.41, 2.86, 2.91], "Cu": [2.44, 2.47, 2.52, 2.59, 2.62, 2.63, 2.71, 2.89]}, "next_atom_beyond_those_A": 3.51, "Voronoi_volume_A3": 13.8, "from_the_nearest_Cu_site_A": 0.29, "Bader_charge_e": -0.27}, "emptiest_Cu_site_before_it_was_emptied": {"height_A": -1.24, "neighbours_A": {"Cu": [2.44, 2.46, 2.49, 2.51, 2.51, 2.51, 2.53, 2.59, 2.6], "Ru": [2.47]}, "next_atom_beyond_those_A": 3.17, "Voronoi_volume_A3": 12.2}, "nearest_atom_to_that_site_now_A": 2.22, "As_to_that_A": 2.22, "over_the_lowest_form_eV": {"r²SCAN": 0.0}}, {"form": "B", "As": {"height_A": -1.01, "neighbours_A": {"Cu": [2.43, 2.49, 2.52, 2.58, 2.66, 2.71, 2.74, 2.8], "Ru": [2.45, 2.67, 2.9]}, "next_atom_beyond_those_A": 3.41, "Voronoi_volume_A3": 13.7, "from_the_nearest_Cu_site_A": 0.17, "Bader_charge_e": -0.28}, "emptiest_Cu_site_before_it_was_emptied": {"height_A": -1.24, "neighbours_A": {"Cu": [2.44, 2.46, 2.49, 2.51, 2.51, 2.51, 2.53, 2.59, 2.6], "Ru": [2.47]}, "next_atom_beyond_those_A": 3.17, "Voronoi_volume_A3": 12.2}, "nearest_atom_to_that_site_now_A": 2.33, "As_to_that_A": 2.36, "over_the_lowest_form_eV": {"r²SCAN": 0.01}}, {"form": "C", "As": {"height_A": -1.04, "neighbours_A": {"Cu": [2.4, 2.46, 2.57, 2.59, 2.6, 2.6, 2.67, 2.68], "Ru": [2.51, 2.58]}, "next_atom_beyond_those_A": 3.1, "Voronoi_volume_A3": 13.2, "from_the_nearest_Cu_site_A": 0.1, "Bader_charge_e": -0.3}, "emptiest_Cu_site_before_it_was_emptied": {"height_A": -1.15, "neighbours_A": {"Cu": [2.44, 2.46, 2.47, 2.48, 2.52, 2.6, 2.6, 2.61, 2.63], "Ru": [2.51, 2.84, 3.04]}, "next_atom_beyond_those_A": 3.45, "Voronoi_volume_A3": 12.2}, "nearest_atom_to_that_site_now_A": 2.25, "As_to_that_A": 2.64, "over_the_lowest_form_eV": {"r²SCAN": 0.37}}, {"form": "D", "As": {"height_A": -1.07, "neighbours_A": {"Ru": [2.43, 2.77], "Cu": [2.43, 2.46, 2.53, 2.54, 2.57, 2.62, 2.66, 2.72]}, "next_atom_beyond_those_A": 3.08, "Voronoi_volume_A3": 13.3, "from_the_nearest_Cu_site_A": 0.12, "Bader_charge_e": -0.29}, "emptiest_Cu_site_before_it_was_emptied": {"height_A": -1.12, "neighbours_A": {"Cu": [2.41, 2.44, 2.5, 2.53, 2.55, 2.57, 2.59, 2.6, 2.63], "Ru": [2.56, 2.68]}, "next_atom_beyond_those_A": 3.18, "Voronoi_volume_A3": 12.2}, "nearest_atom_to_that_site_now_A": 2.29, "As_to_that_A": 2.57, "over_the_lowest_form_eV": {"r²SCAN": 0.42}}, {"form": "E", "As": {"height_A": -1.13, "neighbours_A": {"Ru": [2.43, 2.95, 3.05], "Cu": [2.44, 2.49, 2.53, 2.53, 2.57, 2.58, 2.59, 2.64]}, "next_atom_beyond_those_A": 3.52, "Voronoi_volume_A3": 13.1, "from_the_nearest_Cu_site_A": 0.15, "Bader_charge_e": -0.29}, "emptiest_Cu_site_before_it_was_emptied": {"height_A": -1.1, "neighbours_A": {"Cu": [2.41, 2.49, 2.53, 2.54, 2.57, 2.57, 2.57, 2.58, 2.61], "Ru": [2.56, 2.76, 2.87]}, "next_atom_beyond_those_A": 3.53, "Voronoi_volume_A3": 12.2}, "nearest_atom_to_that_site_now_A": 2.22, "As_to_that_A": 2.5, "over_the_lowest_form_eV": {"r²SCAN": 0.46}}], "lowest_form_over_the_lowest_state_of_As_here_eV": {"r²SCAN": 0.49, "PBEsol": 0.61, "RPBE": 0.5}, "main_hops": [{"hop": 1, "between_forms": ["C", "D"], "atoms_that_move_A": [["As", 2.57]], "As_at_the_top": {"height_A": -0.93, "neighbours_A": {"Cu": [2.29, 2.37, 2.4], "Ru": [2.38, 2.55]}, "next_atom_beyond_those_A": 2.92, "Voronoi_volume_A3": 14.8, "Bader_charge_e": -0.19}, "top_over_its_two_ends_eV": {"r²SCAN": [0.28, 0.23]}, "top_over_the_lowest_form_eV": {"r²SCAN": 0.65}}, {"hop": 2, "between_forms": ["one that isn't listed", "one that isn't listed"], "atoms_that_move_A": [["Cu", 2.26]], "Cu_at_the_top": {"height_A": -1.05, "neighbours_A": {"Cu": [2.36, 2.37, 2.81, 2.88], "As": [2.38], "Ru": [2.57, 2.7, 2.71]}, "next_atom_beyond_those_A": 3.1, "Voronoi_volume_A3": 15.1, "Bader_charge_e": 0.13}, "top_over_the_lowest_form_eV": {"r²SCAN": 0.8}}, {"hop": 3, "between_forms": ["C", "one that isn't listed"], "atoms_that_move_A": [["Cu", 2.38]], "Cu_at_the_top": {"height_A": -1.07, "neighbours_A": {"Cu": [2.33, 2.4, 2.75, 2.76], "As": [2.41], "Ru": [2.57, 2.73, 2.74]}, "next_atom_beyond_those_A": 3.03, "Voronoi_volume_A3": 15.0, "Bader_charge_e": 0.11}, "top_over_the_lowest_form_eV": {"r²SCAN": 0.84}}, {"hop": 4, "between_forms": ["D", "E"], "atoms_that_move_A": [["Cu", 2.09]], "Cu_at_the_top": {"height_A": -1.08, "neighbours_A": {"As": [2.38], "Cu": [2.39, 2.44, 2.7, 2.78], "Ru": [2.58, 2.63]}, "next_atom_beyond_those_A": 3.04, "Voronoi_volume_A3": 15.3, "Bader_charge_e": 0.13}, "top_over_its_two_ends_eV": {"r²SCAN": [0.46, 0.43]}, "top_over_the_lowest_form_eV": {"r²SCAN": 0.89}}], "lowest_route_along_[-101]": {"hops_in_a_repeat": 14, "repeat_A": {"[-101]": 6.32, "[1-21]": 6.57}, "highest_hop": 4, "migration_barrier_eV": {"r²SCAN": 0.89, "PBEsol": 0.89, "RPBE": 0.73}}, "lowest_route_along_[1-21]": {"hops_in_a_repeat": 14, "repeat_A": {"[-101]": 6.32, "[1-21]": 6.57}, "highest_hop": 4, "migration_barrier_eV": {"r²SCAN": 0.89, "PBEsol": 0.89, "RPBE": 0.73}}}, {"defect": "As as an interstitial, or on a site beside an interstitial Cu atom", "searched": {"PET-MAD": {"starts": 183, "forms": 64, "paths": 437}, "r²SCAN": {"forms": 10, "paths": 11, "further_tops_looked_at": 13}}, "forms": [{"form": "A", "As": {"height_A": -0.73, "neighbours_A": {"Cu": [2.23, 2.23, 2.23, 2.46], "Ru": [2.47, 2.47, 2.47]}, "next_atom_beyond_those_A": 2.96, "Voronoi_volume_A3": 11.8, "from_the_nearest_Cu_site_A": 1.53, "Bader_charge_e": -0.19}, "over_the_lowest_form_eV": {"r²SCAN": 0.0}}, {"form": "B", "As": {"height_A": -0.9, "neighbours_A": {"Cu": [2.2, 2.22, 2.34, 2.34, 2.45], "Ru": [2.46, 2.47]}, "next_atom_beyond_those_A": 2.89, "Voronoi_volume_A3": 11.4, "from_the_nearest_Cu_site_A": 1.07, "Bader_charge_e": -0.23}, "Cu_atom_farthest_off_a_site": {"height_A": -1.14, "neighbours_A": {"As": [2.2], "Cu": [2.21, 2.29, 2.39, 2.4, 2.6, 2.73], "Ru": [2.67, 2.68]}, "next_atom_beyond_those_A": 2.96, "Voronoi_volume_A3": 11.4, "from_the_nearest_Cu_site_A": 1.14}, "As_to_that_A": 2.2, "host_atoms_well_off_their_sites": 2, "over_the_lowest_form_eV": {"r²SCAN": 0.54}}, {"form": "C", "As": {"height_A": -0.87, "neighbours_A": {"Cu": [2.21, 2.23, 2.36, 2.45, 2.6, 2.69], "Ru": [2.38, 2.65, 2.66]}, "next_atom_beyond_those_A": 3.07, "Voronoi_volume_A3": 11.6, "from_the_nearest_Cu_site_A": 0.89, "Bader_charge_e": -0.24}, "Cu_atom_farthest_off_a_site": {"height_A": -1.1, "neighbours_A": {"Cu": [2.21, 2.22], "As": [2.23]}, "next_atom_beyond_those_A": 2.55, "Voronoi_volume_A3": 11.5, "from_the_nearest_Cu_site_A": 1.26}, "As_to_that_A": 2.23, "host_atoms_well_off_their_sites": 2, "over_the_lowest_form_eV": {"r²SCAN": 0.63}}], "lowest_form_over_the_lowest_state_of_As_here_eV": {"r²SCAN": 1.37, "PBEsol": 1.46, "RPBE": 1.03}, "main_hops": [{"hop": 1, "between_forms": ["C", "B"], "atoms_that_move_A": [["As", 3.08], ["Cu", 1.37], ["Cu", 1.05], ["Cu", 0.88]], "As_at_the_top": {"height_A": -0.82, "neighbours_A": {"Cu": [2.24, 2.25, 2.39, 2.47, 2.5], "Ru": [2.44, 2.5, 2.71]}, "next_atom_beyond_those_A": 2.94, "Voronoi_volume_A3": 11.9, "Bader_charge_e": -0.23}, "top_over_its_two_ends_eV": {"r²SCAN": [0.4, 0.49]}, "top_over_the_lowest_form_eV": {"r²SCAN": 1.03}}], "lowest_route_along_[-101]": {"hops_in_a_repeat": 9, "repeat_A": {"[-101]": 8.85, "[1-21]": 2.19}, "highest_hop": 1, "migration_barrier_eV": {"r²SCAN": 1.03, "PBEsol": 1.03, "RPBE": 0.87}}, "lowest_route_along_[1-21]": {"hops_in_a_repeat": 9, "repeat_A": {"[-101]": 8.85, "[1-21]": 2.19}, "highest_hop": 1, "migration_barrier_eV": {"r²SCAN": 1.03, "PBEsol": 1.03, "RPBE": 0.87}}}], "result": {"in the perfect crystal": {"carried_in_r²SCAN_by": "As in place of Cu, with one Cu vacancy", "activation_energy_eV": {"r²SCAN": 1.64, "PBEsol": 1.78, "RPBE": 1.43}}, "along [-101]": {"carried_in_r²SCAN_by": "As in place of Cu, with one Cu vacancy", "activation_energy_eV": {"r²SCAN": 1.37, "PBEsol": 1.49, "RPBE": 1.24}}, "along [1-21]": {"carried_in_r²SCAN_by": "As in place of Cu, with one Cu vacancy", "activation_energy_eV": {"r²SCAN": 1.37, "PBEsol": 1.49, "RPBE": 1.24}}, "segregation_energy_eV_negative_if_bound": {"r²SCAN": -0.41, "PBEsol": -0.41, "RPBE": -0.43}, "easiest_top_over_the_lowest_state_in_the_perfect_crystal_eV": {"r²SCAN": 0.96, "PBEsol": 1.08, "RPBE": 0.81}, "easiest_direction_less_the_perfect_crystal_eV": {"r²SCAN": -0.27, "PBEsol": -0.28, "RPBE": -0.19}, "agreement": "The methods agree on the sign. In r²SCAN, PBEsol and RPBE the activation energy is lower along the interface. They span 0.09 eV, or 32% of the largest.", "with_the_segregation_energy_counted": {"about": "That difference plus the segregation energy is the change in the activation energy of the flux of As, while it's dilute and in equilibrium with the perfect crystal. A strongly bound one soon fills its sites, and then gains less.", "easiest_direction_less_the_perfect_crystal_eV": {"r²SCAN": -0.68, "PBEsol": -0.7, "RPBE": -0.62}, "agreement": "The methods agree on the sign. In r²SCAN, PBEsol and RPBE that flux has a lower activation energy along the interface. They span 0.08 eV, or 11% of the largest."}, "log10_rates": {"about": "The common logarithm of (kT/h) exp(−E/kT), per second, with that activation energy as E. The prefactor is assumed, and entropies and correlation are left out, so it may be off by a few powers of ten.", "at_100_C": {"easiest direction": {"r²SCAN": -5.6, "PBEsol": -7.2, "RPBE": -3.9, "spread": 3.3}, "perfect crystal": {"r²SCAN": -9.3, "PBEsol": -11.2, "RPBE": -6.4, "spread": 4.8}}, "at_400_C": {"easiest direction": {"r²SCAN": 2.9, "PBEsol": 2.0, "RPBE": 3.9, "spread": 1.9}, "perfect crystal": {"r²SCAN": 0.9, "PBEsol": -0.2, "RPBE": 2.4, "spread": 2.6}}}}, "structures": {"of": "As in place of Cu, with one Cu vacancy, at the interface, relaxed in r²SCAN", "cell_A": [[-3.7923, 15.3264, 0.0], [-11.3769, -10.9474, 0.0], [0.0, 0.0, 23.3596]], "interface_at_z_A": 11.68, "symbols": "Ru Ru Ru Ru Ru Ru Ru Ru Ru Ru Ru Ru Ru Ru Ru Ru Ru Ru Ru Ru Ru Ru Ru Ru Ru Ru Ru Ru Ru Ru Ru Ru Ru Ru Ru Ru Cu Cu Cu Cu Cu Cu Cu Cu Cu Cu Cu Cu Cu Cu Cu Cu Cu Cu Cu Cu Cu Cu Cu Cu Cu Cu Cu Cu Cu Cu Cu Cu Cu Cu Cu Cu Cu Cu Cu Ru Ru Ru Ru Ru Ru Ru Ru Ru Ru Ru Ru Ru Ru Ru Ru Ru Ru Ru Ru Ru Ru Ru Ru Ru Ru Ru Ru Ru Ru Ru Ru Ru Ru Ru Ru Ru Ru Ru Ru Ru Ru Ru Ru Ru Ru Ru Ru Ru Ru Ru Ru Ru Ru Ru Ru Ru Ru Ru Ru Ru Ru Ru Ru Ru Ru Ru Ru Ru Ru Ru Ru Ru Ru Ru Ru Ru Ru Ru Ru Ru Ru Ru Ru Ru Ru Ru Ru Ru Ru Ru Ru Ru Ru Ru Ru Ru Ru Ru Ru Ru Ru Ru Ru Ru Ru Ru Ru Cu Cu Cu Cu Cu Cu Cu Cu Cu Cu Cu Cu Cu Cu Cu Cu Cu Cu Cu Cu Cu Cu Cu Cu Cu Cu Cu Cu Cu Cu Cu Cu Cu Cu Cu Cu Cu Cu Cu Cu Cu Cu Cu Cu Cu Cu Cu Cu Cu Cu Cu Cu Cu Cu Cu Cu Cu Cu Cu Cu Cu Cu Cu Cu Cu Cu Cu Cu Cu Cu Cu Cu Cu Cu Cu Cu Cu Cu Cu Cu Cu Cu Cu Cu Cu Cu Cu Cu Cu Cu Cu Cu Cu Cu Cu Cu Cu Cu Cu Cu Cu Cu Cu Cu Cu Cu Cu Cu Cu Cu Cu Cu Cu Cu Cu Cu Cu Cu Cu Cu Cu Cu Cu Cu Cu Cu Cu Cu Cu Cu Cu Cu Cu Cu Cu Cu Cu Cu Cu Cu Cu Cu Cu Cu Cu Cu Cu Cu Cu Cu Cu Cu Cu Cu Cu Cu Cu Cu Cu Cu Cu Cu Cu Cu Cu Cu Cu Cu Cu Cu Cu Cu Cu Cu Cu Cu Cu Cu Cu Cu Cu Cu Cu Cu Cu Cu Cu Cu Cu Cu Cu Cu Cu Cu Cu Cu Cu Cu Cu Cu Cu Cu Cu Cu Cu Cu Cu Cu Cu Cu Cu Cu Cu Cu Cu Cu Cu Cu Cu Cu Cu Cu Cu Cu Cu Cu Cu Cu Cu Cu Cu Cu As", "lowest_form_A": [[-15.15, 4.38, 19.22], [-3.14, 3.22, 19.2], [-2.56, 0.69, 19.21], [-8.22, 4.76, 19.21], [-5.67, 4.04, 19.2], [-5.11, 1.44, 19.2], [-10.78, 5.44, 19.21], [-7.6, 2.21, 19.21], [-6.98, -0.37, 19.22], [-12.61, 3.62, 19.21], [-10.09, 2.89, 19.21], [-9.49, 0.32, 19.22], [-6.3, 6.56, 19.22], [5.71, 5.42, 19.2], [6.29, 2.88, 19.21], [0.62, 6.95, 19.21], [3.18, 6.23, 19.2], [3.74, 3.63, 19.2], [-1.93, 7.63, 19.21], [1.25, 4.4, 19.21], [1.86, 1.82, 19.22], [-3.76, 5.81, 19.21], [-1.25, 5.08, 19.21], [-0.64, 2.51, 19.22], [-12.62, 13.13, 19.22], [-0.62, 11.98, 19.2], [-0.04, 9.44, 19.21], [-5.7, 13.52, 19.21], [-3.14, 12.8, 19.2], [-2.58, 10.2, 19.2], [-8.25, 14.2, 19.21], [-5.07, 10.97, 19.21], [-4.46, 8.39, 19.22], [-10.09, 12.38, 19.21], [-7.57, 11.64, 19.21], [-6.96, 9.08, 19.22], [-2.05, 1.56, 21.5], [-12.31, 1.55, 21.6], [-13.63, 3.63, 21.5], [-8.44, -0.75, 21.44], [-9.72, 1.51, 21.48], [-11.02, 3.68, 21.46], [-5.84, -0.76, 21.48], [-7.1, 1.33, 21.5], [-8.45, 3.56, 21.46], [-3.31, -0.72, 21.46], [-4.51, 1.46, 21.6], [-5.96, 3.51, 21.6], [-7.22, 5.77, 21.48], [6.8, 3.75, 21.5], [-3.46, 3.74, 21.6], [-4.78, 5.82, 21.5], [0.41, 1.44, 21.44], [-0.87, 3.7, 21.48], [-2.17, 5.87, 21.46], [3.01, 1.43, 21.48], [1.75, 3.52, 21.5], [0.4, 5.75, 21.46], [5.54, 1.46, 21.46], [4.34, 3.64, 21.6], [2.89, 5.7, 21.6], [1.63, 7.96, 21.48], [0.48, 10.32, 21.5], [-9.78, 10.31, 21.6], [-11.1, 12.38, 21.5], [-5.91, 8.01, 21.44], [-7.19, 10.26, 21.48], [-8.49, 12.44, 21.46], [-3.31, 8.0, 21.48], [-4.57, 10.09, 21.5], [-5.92, 12.32, 21.46], [-0.78, 8.03, 21.46], [-1.98, 10.21, 21.6], [-3.43, 12.26, 21.6], [-4.69, 14.53, 21.48], [-1.04, 1.07, 12.82], [-4.23, 4.38, 12.84], [-3.57, 1.82, 12.83], [-9.25, 5.84, 12.85], [-6.72, 5.07, 12.81], [-6.12, 2.5, 12.83], [-5.46, 0.01, 12.83], [-8.66, 3.24, 12.75], [-8.04, 0.7, 12.8], [-7.38, -1.81, 12.81], [-11.19, 4.05, 12.82], [-10.58, 1.46, 12.81], [-6.32, 6.55, 14.95], [-3.17, 3.26, 14.96], [-2.54, 0.72, 14.94], [-8.21, 4.72, 14.91], [-5.69, 3.99, 14.96], [-5.07, 1.45, 14.96], [-10.75, 5.47, 14.92], [-7.59, 2.18, 14.91], [-6.96, -0.37, 14.94], [-12.65, 3.63, 14.94], [-10.12, 2.91, 14.88], [-9.49, 0.35, 14.93], [-1.06, 1.07, 17.1], [-4.21, 4.36, 17.12], [-3.59, 1.8, 17.12], [-9.28, 5.81, 17.08], [-6.75, 5.09, 17.1], [-6.13, 2.54, 17.12], [-5.49, -0.02, 17.1], [-8.65, 3.27, 17.07], [-8.02, 0.72, 17.1], [-13.69, 4.73, 17.1], [-11.16, 4.0, 17.07], [-10.54, 1.45, 17.1], [7.81, 3.28, 12.84], [4.61, 6.57, 12.83], [5.28, 4.02, 12.84], [-0.38, 8.02, 12.84], [2.12, 7.25, 12.83], [2.73, 4.7, 12.83], [3.38, 2.2, 12.82], [0.18, 5.42, 12.84], [0.81, 2.89, 12.81], [1.47, 0.37, 12.81], [-2.34, 6.23, 12.84], [-1.73, 3.65, 12.83], [2.52, 8.74, 14.94], [5.67, 5.46, 14.96], [6.31, 2.91, 14.96], [0.63, 6.91, 14.92], [3.16, 6.18, 14.96], [3.79, 3.64, 14.96], [-1.9, 7.66, 14.92], [1.26, 4.36, 14.94], [1.89, 1.81, 14.94], [-3.8, 5.82, 14.94], [-1.28, 5.09, 14.92], [-0.64, 2.54, 14.94], [7.79, 3.26, 17.1], [4.64, 6.56, 17.11], [5.26, 3.99, 17.12], [-0.43, 8.01, 17.08], [2.1, 7.29, 17.1], [2.73, 4.74, 17.12], [3.36, 2.17, 17.1], [0.2, 5.46, 17.08], [0.83, 2.91, 17.1], [-4.85, 6.92, 17.1], [-2.32, 6.19, 17.08], [-1.69, 3.63, 17.1], [1.49, 9.83, 12.81], [-1.71, 13.14, 12.83], [-1.03, 10.58, 12.83], [-6.7, 14.59, 12.84], [-4.2, 13.82, 12.83], [-3.59, 11.26, 12.83], [-2.93, 8.77, 12.83], [-6.13, 12.0, 12.84], [-5.51, 9.46, 12.81], [-4.83, 6.95, 12.82], [-8.66, 12.8, 12.83], [-8.05, 10.22, 12.82], [-3.79, 15.3, 14.94], [-0.64, 12.03, 14.96], [-0.0, 9.48, 14.94], [-5.69, 13.48, 14.92], [-3.16, 12.75, 14.96], [-2.53, 10.21, 14.96], [-8.22, 14.23, 14.92], [-5.06, 10.93, 14.94], [-4.43, 8.38, 14.94], [-10.12, 12.4, 14.94], [-7.6, 11.66, 14.92], [-6.97, 9.11, 14.94], [1.47, 9.84, 17.1], [-1.68, 13.12, 17.11], [-1.06, 10.56, 17.12], [-6.75, 14.57, 17.08], [-4.22, 13.85, 17.1], [-3.59, 11.3, 17.12], [-2.96, 8.74, 17.1], [-6.12, 12.03, 17.08], [-5.49, 9.48, 17.1], [-11.17, 13.49, 17.1], [-8.64, 12.76, 17.08], [-8.01, 10.2, 17.1], [-0.84, 0.68, 0.18], [-10.98, 0.72, 0.23], [-12.25, 2.94, 0.24], [-7.17, -1.47, 0.18], [-8.46, 0.69, 0.18], [-9.73, 2.9, 0.2], [-10.95, 5.1, 0.2], [-5.89, 0.7, 0.23], [-7.21, 2.85, 0.24], [-8.43, 5.05, 0.2], [-3.33, 0.69, 0.24], [-4.65, 2.89, 0.28], [-5.92, 5.06, 0.23], [-14.75, 4.34, 2.26], [-9.71, -0.06, 2.27], [-10.98, 2.15, 2.28], [-12.23, 4.36, 2.28], [-7.19, -0.03, 2.27], [-8.47, 2.14, 2.28], [-9.71, 4.33, 2.27], [-4.64, -0.04, 2.28], [-5.93, 2.14, 2.3], [-7.18, 4.32, 2.28], [-2.1, -0.06, 2.27], [-3.38, 2.14, 2.3], [-4.65, 4.34, 2.31], [-10.98, 3.59, 4.34], [-5.93, -0.77, 4.34], [-7.2, 1.41, 4.36], [-8.45, 3.59, 4.34], [-3.39, -0.79, 4.33], [-4.66, 1.4, 4.35], [-5.92, 3.59, 4.37], [-7.18, 5.78, 4.35], [-2.12, 1.39, 4.34], [-12.24, 1.4, 4.35], [-13.5, 3.6, 4.35], [-8.45, -0.79, 4.34], [-9.72, 1.39, 4.34], [-9.72, 2.83, 6.4], [-10.99, 5.04, 6.39], [-5.94, 0.67, 6.41], [-7.2, 2.86, 6.43], [-8.46, 5.03, 6.41], [-3.41, 0.65, 6.4], [-4.66, 2.84, 6.42], [-5.92, 5.04, 6.44], [-0.86, 0.65, 6.41], [-10.99, 0.63, 6.4], [-12.24, 2.84, 6.41], [-7.19, -1.52, 6.42], [-8.47, 0.65, 6.42], [-8.46, 2.12, 8.49], [-9.75, 4.26, 8.42], [-4.72, -0.07, 8.45], [-5.94, 2.14, 8.5], [-7.22, 4.29, 8.51], [-2.16, -0.08, 8.45], [-3.42, 2.08, 8.48], [-4.64, 4.28, 8.49], [-14.76, 4.3, 8.5], [-9.73, -0.11, 8.5], [-10.97, 2.04, 8.45], [-12.24, 4.27, 8.48], [-7.21, -0.06, 8.51], [-12.21, 1.3, 10.58], [-9.59, 1.34, 10.53], [-13.52, 3.5, 10.57], [-5.99, -0.92, 10.55], [-10.9, 3.38, 10.47], [-3.55, -0.86, 10.45], [-7.16, 1.47, 10.56], [-4.74, 1.35, 10.58], [-2.22, 1.37, 10.56], [-5.91, 3.64, 10.58], [-8.45, -0.82, 10.59], [8.01, 2.87, 0.18], [-2.13, 2.91, 0.22], [-3.4, 5.13, 0.24], [1.68, 0.72, 0.18], [0.39, 2.88, 0.18], [-0.88, 5.08, 0.19], [-2.1, 7.28, 0.2], [2.96, 2.88, 0.22], [1.64, 5.04, 0.24], [0.42, 7.24, 0.19], [5.52, 2.88, 0.24], [4.2, 5.08, 0.28], [2.93, 7.25, 0.22], [-5.91, 6.52, 2.27], [-0.86, 2.13, 2.26], [-2.13, 4.34, 2.28], [-3.39, 6.54, 2.28], [1.66, 2.15, 2.27], [0.38, 4.32, 2.27], [-0.86, 6.52, 2.26], [4.21, 2.15, 2.28], [2.92, 4.33, 2.3], [1.67, 6.51, 2.28], [6.74, 2.13, 2.28], [5.47, 4.33, 2.3], [4.2, 6.54, 2.3], [-2.14, 5.78, 4.33], [2.92, 1.41, 4.34], [1.65, 3.59, 4.34], [0.39, 5.78, 4.32], [5.46, 1.4, 4.34], [4.19, 3.59, 4.35], [2.93, 5.78, 4.35], [1.67, 7.97, 4.34], [6.72, 3.58, 4.34], [-3.39, 3.59, 4.35], [-4.66, 5.79, 4.36], [0.4, 1.4, 4.34], [-0.87, 3.58, 4.33], [-0.88, 5.03, 6.38], [-2.15, 7.23, 6.39], [2.9, 2.86, 6.41], [1.66, 5.05, 6.4], [0.4, 7.23, 6.38], [5.44, 2.85, 6.41], [4.18, 5.04, 6.42], [2.94, 7.24, 6.4], [7.98, 2.83, 6.42], [-2.14, 2.82, 6.41], [-3.4, 5.03, 6.41], [1.66, 0.67, 6.42], [0.38, 2.84, 6.41], [0.4, 4.31, 8.44], [-0.88, 6.48, 8.4], [4.13, 2.11, 8.46], [2.91, 4.33, 8.48], [1.68, 6.53, 8.43], [6.66, 2.1, 8.45], [5.42, 4.28, 8.48], [4.21, 6.49, 8.48], [-5.92, 6.47, 8.52], [-0.88, 2.08, 8.49], [-2.12, 4.24, 8.44], [-3.4, 6.47, 8.47], [1.64, 2.12, 8.5], [1.57, 8.05, 10.52], [-3.34, 3.5, 10.58], [-0.73, 3.55, 10.53], [-4.58, 5.69, 10.58], [2.84, 1.25, 10.55], [-2.04, 5.62, 10.46], [5.24, 1.26, 10.48], [1.72, 3.62, 10.56], [4.12, 3.54, 10.58], [0.45, 5.85, 10.42], [6.64, 3.59, 10.56], [2.94, 5.84, 10.57], [0.38, 1.37, 10.6], [1.69, 9.44, 0.18], [-8.45, 9.48, 0.22], [-9.72, 11.7, 0.24], [-4.64, 7.29, 0.18], [-5.93, 9.45, 0.18], [-7.2, 11.66, 0.19], [-8.42, 13.86, 0.19], [-3.36, 9.45, 0.22], [-4.68, 11.61, 0.23], [-5.9, 13.81, 0.19], [-0.81, 9.44, 0.24], [-2.12, 11.65, 0.28], [-3.39, 13.82, 0.22], [-12.23, 13.1, 2.27], [-7.18, 8.7, 2.26], [-8.46, 10.91, 2.28], [-9.71, 13.12, 2.27], [-4.66, 8.72, 2.27], [-5.94, 10.89, 2.27], [-7.18, 13.09, 2.26], [-2.12, 8.72, 2.28], [-3.4, 10.9, 2.3], [-4.65, 13.08, 2.28], [0.42, 8.7, 2.27], [-0.86, 10.9, 2.3], [-2.12, 13.1, 2.3], [-8.45, 12.35, 4.33], [-3.41, 7.98, 4.34], [-4.67, 10.16, 4.34], [-5.93, 12.35, 4.32], [-0.87, 7.97, 4.33], [-2.14, 10.16, 4.35], [-3.39, 12.35, 4.35], [-4.65, 14.54, 4.33], [0.4, 10.15, 4.34], [-9.72, 10.16, 4.35], [-10.97, 12.36, 4.35], [-5.93, 7.97, 4.34], [-7.2, 10.15, 4.33], [-7.19, 11.6, 6.38], [-8.46, 13.8, 6.38], [-3.42, 9.43, 6.41], [-4.67, 11.62, 6.4], [-5.92, 13.8, 6.38], [-0.89, 9.41, 6.4], [-2.14, 11.61, 6.42], [-3.38, 13.8, 6.4], [1.66, 9.41, 6.41], [-8.46, 9.4, 6.4], [-9.71, 11.61, 6.4], [-4.67, 7.23, 6.43], [-5.94, 9.41, 6.4], [-5.92, 10.88, 8.44], [-7.2, 13.05, 8.4], [-2.19, 8.68, 8.45], [-3.41, 10.89, 8.48], [-4.64, 13.09, 8.43], [0.36, 8.67, 8.45], [-0.9, 10.84, 8.48], [-2.12, 13.05, 8.49], [-12.23, 13.07, 8.5], [-7.2, 8.67, 8.48], [-8.45, 10.82, 8.44], [-9.72, 13.05, 8.47], [-4.7, 8.68, 8.51], [-4.76, 14.62, 10.52], [-9.67, 10.08, 10.58], [-7.05, 10.12, 10.52], [-10.97, 12.28, 10.56], [-3.47, 7.84, 10.55], [-8.39, 12.19, 10.46], [-1.02, 7.89, 10.45], [-4.61, 10.18, 10.55], [-2.2, 10.1, 10.58], [-5.88, 12.42, 10.42], [0.31, 10.12, 10.56], [-3.4, 12.4, 10.56], [-5.95, 7.9, 10.6], [-7.47, 5.77, 10.62]], "top_of_the_easiest_route_A": [[-15.15, 4.38, 19.22], [-3.14, 3.22, 19.2], [-2.56, 0.69, 19.21], [-8.22, 4.76, 19.21], [-5.67, 4.04, 19.2], [-5.11, 1.44, 19.2], [-10.78, 5.44, 19.21], [-7.6, 2.21, 19.21], [-6.98, -0.37, 19.22], [-12.61, 3.62, 19.21], [-10.09, 2.89, 19.21], [-9.49, 0.32, 19.22], [-6.3, 6.56, 19.22], [5.71, 5.42, 19.2], [6.29, 2.88, 19.21], [0.62, 6.95, 19.21], [3.18, 6.23, 19.2], [3.74, 3.63, 19.2], [-1.93, 7.63, 19.21], [1.25, 4.4, 19.21], [1.86, 1.82, 19.22], [-3.76, 5.81, 19.21], [-1.25, 5.08, 19.21], [-0.64, 2.51, 19.22], [-12.62, 13.13, 19.22], [-0.62, 11.98, 19.2], [-0.04, 9.44, 19.21], [-5.7, 13.52, 19.21], [-3.14, 12.8, 19.2], [-2.58, 10.2, 19.2], [-8.25, 14.2, 19.21], [-5.07, 10.97, 19.21], [-4.46, 8.39, 19.22], [-10.09, 12.38, 19.21], [-7.57, 11.64, 19.21], [-6.96, 9.08, 19.22], [-2.05, 1.56, 21.5], [-12.31, 1.55, 21.6], [-13.63, 3.63, 21.5], [-8.44, -0.75, 21.44], [-9.72, 1.51, 21.48], [-11.02, 3.68, 21.46], [-5.84, -0.76, 21.48], [-7.1, 1.33, 21.5], [-8.45, 3.56, 21.46], [-3.31, -0.72, 21.46], [-4.51, 1.46, 21.6], [-5.96, 3.51, 21.6], [-7.22, 5.77, 21.48], [6.8, 3.75, 21.5], [-3.46, 3.74, 21.6], [-4.78, 5.82, 21.5], [0.41, 1.44, 21.44], [-0.87, 3.7, 21.48], [-2.17, 5.87, 21.46], [3.01, 1.43, 21.48], [1.75, 3.52, 21.5], [0.4, 5.75, 21.46], [5.54, 1.46, 21.46], [4.34, 3.64, 21.6], [2.89, 5.7, 21.6], [1.63, 7.96, 21.48], [0.48, 10.32, 21.5], [-9.78, 10.31, 21.6], [-11.1, 12.38, 21.5], [-5.91, 8.01, 21.44], [-7.19, 10.26, 21.48], [-8.49, 12.44, 21.46], [-3.31, 8.0, 21.48], [-4.57, 10.09, 21.5], [-5.92, 12.32, 21.46], [-0.78, 8.03, 21.46], [-1.98, 10.21, 21.6], [-3.43, 12.26, 21.6], [-4.69, 14.53, 21.48], [-1.04, 1.07, 12.81], [-4.22, 4.38, 12.85], [-3.56, 1.83, 12.82], [-9.26, 5.82, 12.88], [-6.75, 5.07, 12.85], [-6.11, 2.55, 12.76], [-5.47, 0.02, 12.82], [-8.68, 3.23, 12.83], [-8.04, 0.71, 12.81], [-7.38, -1.81, 12.81], [-11.21, 4.04, 12.84], [-10.58, 1.46, 12.83], [-6.32, 6.55, 14.95], [-3.17, 3.26, 14.97], [-2.54, 0.72, 14.94], [-8.23, 4.72, 14.94], [-5.68, 3.99, 14.96], [-5.07, 1.46, 14.93], [-10.76, 5.47, 14.93], [-7.58, 2.18, 14.91], [-6.96, -0.37, 14.94], [-12.66, 3.63, 14.94], [-10.14, 2.9, 14.93], [-9.49, 0.35, 14.94], [-1.06, 1.07, 17.1], [-4.21, 4.36, 17.12], [-3.6, 1.8, 17.11], [-9.28, 5.82, 17.09], [-6.75, 5.09, 17.1], [-6.12, 2.54, 17.11], [-5.49, -0.01, 17.09], [-8.65, 3.27, 17.08], [-8.02, 0.72, 17.09], [-13.7, 4.73, 17.1], [-11.17, 4.0, 17.08], [-10.54, 1.44, 17.1], [7.8, 3.27, 12.84], [4.6, 6.57, 12.84], [5.27, 4.02, 12.84], [-0.38, 8.02, 12.84], [2.11, 7.25, 12.83], [2.73, 4.7, 12.83], [3.38, 2.2, 12.82], [0.19, 5.43, 12.84], [0.81, 2.89, 12.82], [1.46, 0.37, 12.81], [-2.33, 6.24, 12.84], [-1.73, 3.65, 12.83], [2.52, 8.74, 14.94], [5.67, 5.46, 14.96], [6.31, 2.91, 14.96], [0.63, 6.91, 14.92], [3.16, 6.18, 14.96], [3.78, 3.64, 14.96], [-1.9, 7.66, 14.92], [1.26, 4.36, 14.94], [1.89, 1.81, 14.94], [-3.8, 5.82, 14.94], [-1.28, 5.09, 14.93], [-0.64, 2.54, 14.94], [7.79, 3.26, 17.1], [4.64, 6.56, 17.12], [5.25, 3.99, 17.12], [-0.43, 8.01, 17.08], [2.1, 7.29, 17.1], [2.72, 4.74, 17.12], [3.36, 2.17, 17.1], [0.2, 5.46, 17.08], [0.83, 2.91, 17.1], [-4.84, 6.92, 17.1], [-2.32, 6.19, 17.08], [-1.69, 3.63, 17.1], [1.5, 9.83, 12.82], [-1.72, 13.13, 12.83], [-1.04, 10.58, 12.83], [-6.71, 14.59, 12.84], [-4.21, 13.81, 12.82], [-3.6, 11.26, 12.83], [-2.94, 8.75, 12.8], [-6.14, 11.99, 12.84], [-5.51, 9.46, 12.81], [-4.83, 6.91, 12.79], [-8.67, 12.81, 12.83], [-8.05, 10.22, 12.82], [-3.8, 15.3, 14.94], [-0.65, 12.02, 14.96], [-0.01, 9.48, 14.94], [-5.69, 13.48, 14.92], [-3.16, 12.75, 14.96], [-2.54, 10.21, 14.95], [-8.22, 14.23, 14.92], [-5.07, 10.92, 14.93], [-4.44, 8.37, 14.92], [-10.12, 12.4, 14.94], [-7.6, 11.66, 14.92], [-6.97, 9.11, 14.94], [1.47, 9.83, 17.1], [-1.68, 13.12, 17.12], [-1.07, 10.56, 17.11], [-6.75, 14.57, 17.08], [-4.22, 13.85, 17.1], [-3.6, 11.3, 17.11], [-2.96, 8.74, 17.09], [-6.12, 12.03, 17.08], [-5.49, 9.48, 17.1], [-11.17, 13.49, 17.1], [-8.64, 12.76, 17.08], [-8.01, 10.2, 17.1], [-0.83, 0.68, 0.18], [-10.97, 0.72, 0.22], [-12.24, 2.94, 0.24], [-7.16, -1.47, 0.18], [-8.45, 0.69, 0.18], [-9.72, 2.9, 0.19], [-10.94, 5.1, 0.19], [-5.88, 0.7, 0.22], [-7.2, 2.85, 0.24], [-8.42, 5.05, 0.19], [-3.32, 0.69, 0.23], [-4.64, 2.89, 0.28], [-5.92, 5.06, 0.22], [-14.74, 4.34, 2.26], [-9.7, -0.05, 2.26], [-10.97, 2.15, 2.28], [-12.22, 4.36, 2.28], [-7.18, -0.03, 2.27], [-8.45, 2.14, 2.27], [-9.69, 4.34, 2.26], [-4.63, -0.04, 2.28], [-5.91, 2.14, 2.3], [-7.16, 4.33, 2.28], [-2.09, -0.06, 2.27], [-3.37, 2.14, 2.3], [-4.64, 4.35, 2.3], [-10.96, 3.6, 4.33], [-5.91, -0.77, 4.34], [-7.18, 1.41, 4.34], [-8.43, 3.59, 4.33], [-3.37, -0.79, 4.32], [-4.64, 1.4, 4.34], [-5.9, 3.6, 4.35], [-7.15, 5.78, 4.34], [-2.1, 1.39, 4.34], [-12.22, 1.4, 4.35], [-13.48, 3.61, 4.34], [-8.43, -0.79, 4.34], [-9.7, 1.39, 4.33], [-9.69, 2.84, 6.38], [-10.95, 5.05, 6.39], [-5.92, 0.68, 6.41], [-7.16, 2.86, 6.4], [-8.41, 5.05, 6.39], [-3.38, 0.65, 6.39], [-4.63, 2.84, 6.4], [-5.87, 5.06, 6.41], [-0.83, 0.65, 6.41], [-10.96, 0.64, 6.41], [-12.2, 2.85, 6.41], [-7.17, -1.52, 6.42], [-8.45, 0.65, 6.41], [-8.4, 2.11, 8.45], [-9.67, 4.28, 8.41], [-4.69, -0.06, 8.45], [-5.89, 2.16, 8.5], [-7.08, 4.33, 8.42], [-2.12, -0.08, 8.44], [-3.38, 2.08, 8.48], [-4.56, 4.27, 8.43], [-14.71, 4.31, 8.5], [-9.71, -0.1, 8.5], [-10.94, 2.06, 8.45], [-12.19, 4.28, 8.48], [-7.18, -0.07, 8.5], [-12.16, 1.33, 10.58], [-9.53, 1.37, 10.54], [-13.46, 3.51, 10.56], [-5.96, -0.92, 10.54], [-10.84, 3.42, 10.47], [-3.49, -0.84, 10.43], [-7.08, 1.4, 10.55], [-4.69, 1.36, 10.57], [-8.22, 3.61, 10.43], [-2.18, 1.38, 10.55], [-5.41, 4.77, 10.6], [-8.44, -0.82, 10.59], [8.02, 2.88, 0.18], [-2.12, 2.91, 0.22], [-3.39, 5.13, 0.24], [1.69, 0.72, 0.18], [0.4, 2.88, 0.18], [-0.87, 5.09, 0.19], [-2.09, 7.29, 0.19], [2.97, 2.88, 0.22], [1.65, 5.04, 0.24], [0.43, 7.24, 0.19], [5.52, 2.88, 0.24], [4.21, 5.08, 0.28], [2.94, 7.25, 0.22], [-5.89, 6.53, 2.27], [-0.85, 2.14, 2.26], [-2.12, 4.34, 2.28], [-3.37, 6.55, 2.27], [1.68, 2.15, 2.27], [0.4, 4.33, 2.27], [-0.84, 6.53, 2.26], [4.22, 2.15, 2.28], [2.94, 4.33, 2.3], [1.68, 6.52, 2.28], [6.76, 2.13, 2.27], [5.48, 4.33, 2.3], [4.21, 6.54, 2.3], [-2.1, 5.79, 4.32], [2.95, 1.42, 4.34], [1.67, 3.6, 4.34], [0.42, 5.78, 4.32], [5.48, 1.4, 4.33], [4.21, 3.6, 4.35], [2.95, 5.79, 4.35], [1.69, 7.97, 4.34], [6.75, 3.58, 4.34], [-3.37, 3.59, 4.34], [-4.63, 5.8, 4.35], [0.42, 1.4, 4.34], [-0.85, 3.58, 4.33], [-0.84, 5.03, 6.38], [-2.12, 7.24, 6.38], [2.94, 2.87, 6.41], [1.68, 5.05, 6.4], [0.42, 7.23, 6.38], [5.47, 2.85, 6.4], [4.21, 5.05, 6.41], [2.96, 7.24, 6.4], [8.02, 2.84, 6.43], [-2.11, 2.82, 6.4], [-3.34, 5.04, 6.38], [1.7, 0.67, 6.42], [0.42, 2.84, 6.41], [0.44, 4.31, 8.45], [-0.87, 6.47, 8.41], [4.17, 2.13, 8.45], [2.94, 4.34, 8.48], [1.7, 6.53, 8.44], [6.71, 2.12, 8.45], [5.45, 4.31, 8.47], [4.22, 6.5, 8.48], [-5.84, 6.48, 8.55], [-0.84, 2.08, 8.49], [-2.08, 4.24, 8.44], [-3.37, 6.44, 8.46], [1.68, 2.13, 8.5], [1.56, 8.05, 10.53], [-3.33, 3.5, 10.58], [-0.71, 3.56, 10.53], [2.88, 1.26, 10.55], [-2.09, 5.59, 10.47], [5.29, 1.32, 10.46], [1.73, 3.62, 10.56], [4.14, 3.56, 10.57], [0.45, 5.85, 10.42], [6.65, 3.73, 10.55], [2.93, 5.86, 10.57], [0.42, 1.38, 10.6], [1.7, 9.44, 0.18], [-8.44, 9.48, 0.22], [-9.71, 11.7, 0.24], [-4.64, 7.29, 0.18], [-5.92, 9.45, 0.18], [-7.19, 11.66, 0.19], [-8.41, 13.86, 0.19], [-3.36, 9.45, 0.22], [-4.67, 11.61, 0.23], [-5.9, 13.81, 0.19], [-0.8, 9.45, 0.24], [-2.11, 11.65, 0.28], [-3.39, 13.82, 0.22], [-12.21, 13.1, 2.26], [-7.17, 8.7, 2.26], [-8.44, 10.91, 2.28], [-9.69, 13.12, 2.27], [-4.64, 8.72, 2.27], [-5.92, 10.9, 2.27], [-7.17, 13.09, 2.26], [-2.1, 8.72, 2.28], [-3.38, 10.9, 2.3], [-4.64, 13.08, 2.27], [0.44, 8.7, 2.27], [-0.84, 10.9, 2.3], [-2.11, 13.1, 2.3], [-8.43, 12.36, 4.33], [-3.38, 7.98, 4.34], [-4.65, 10.17, 4.34], [-5.9, 12.35, 4.32], [-0.84, 7.98, 4.33], [-2.11, 10.16, 4.35], [-3.37, 12.36, 4.35], [-4.62, 14.54, 4.33], [0.42, 10.15, 4.34], [-9.69, 10.16, 4.35], [-10.95, 12.36, 4.34], [-5.9, 7.97, 4.34], [-7.17, 10.15, 4.33], [-7.17, 11.6, 6.38], [-8.44, 13.81, 6.38], [-3.39, 9.44, 6.41], [-4.64, 11.62, 6.39], [-5.89, 13.8, 6.37], [-0.86, 9.42, 6.4], [-2.11, 11.62, 6.41], [-3.35, 13.81, 6.4], [1.68, 9.41, 6.42], [-8.43, 9.4, 6.4], [-9.69, 11.61, 6.4], [-4.63, 7.24, 6.43], [-5.9, 9.42, 6.4], [-5.88, 10.89, 8.44], [-7.17, 13.06, 8.39], [-2.18, 8.67, 8.46], [-3.38, 10.9, 8.48], [-4.6, 13.1, 8.43], [0.36, 8.68, 8.46], [-0.88, 10.85, 8.48], [-2.07, 13.06, 8.48], [-12.22, 13.07, 8.5], [-7.16, 8.69, 8.47], [-8.42, 10.84, 8.44], [-9.7, 13.05, 8.46], [-4.65, 8.68, 8.51], [-4.7, 14.63, 10.52], [-9.68, 10.15, 10.57], [-7.02, 10.2, 10.53], [-10.97, 12.29, 10.56], [-3.51, 7.69, 10.56], [-8.36, 12.24, 10.45], [-1.05, 7.87, 10.46], [-4.57, 10.16, 10.55], [-2.18, 10.1, 10.57], [-5.83, 12.45, 10.43], [0.33, 10.13, 10.56], [-3.35, 12.4, 10.56], [-5.93, 7.99, 10.6], [-7.45, 6.0, 10.7]]}, "run_times": ["search for forms and paths on the learned potential PET-MAD, 7 runs (107 to 417 atoms): 2 to 4,017 s each on 8 vCPUs (AMD EPYC).", "search for forms and paths on the learned potential PET-MAD, 2 runs (416 to 418 atoms): 5,029 to 7,123 s each on 60 vCPUs (AMD EPYC, Intel Xeon).", "force constants on the learned potential PET-MAD, from which DFT's optimiser starts, 27 runs (416 to 418 atoms): 58 to 237 s each on 32 vCPUs (AMD EPYC, Intel Xeon).", "r²SCAN relaxations of forms, paths and saddles in the DFT code, 31 runs (416 to 418 atoms): 31 to 776 s each on one H100.", "search for forms and paths on the learned potential PET-MAD, 17 runs (416 to 418 atoms): 2 to 1,121 s each on 32 vCPUs (AMD EPYC, Intel Xeon).", "r²SCAN single point, with a search for lower electronic states, in the DFT code, 16 runs (416 to 418 atoms): 282 to 313 s each on one H100.", "PBEsol stresses of the perfect crystal, for its lattice, in the DFT code (1 atoms): 4 s on 16 vCPUs (AMD EPYC).", "PBEsol single point, with a search for lower electronic states, in the DFT code, 9 runs (416 to 418 atoms): 68 to 95 s each on one H100.", "RPBE stresses of the perfect crystal, for its lattice, in the DFT code (1 atoms): 5 s on 16 vCPUs (AMD EPYC).", "RPBE single point, with a search for lower electronic states, in the DFT code, 9 runs (416 to 418 atoms): 86 to 104 s each on one H100.", "r²SCAN relaxations of forms, paths and saddles in the DFT code, 4 runs (107 to 108 atoms): 166 to 436 s each on 8 vCPUs (AMD EPYC, Intel Xeon).", "r²SCAN single point, with a search for lower electronic states, in the DFT code, 4 runs (107 to 108 atoms): 34 to 37 s each on one H200.", "PBEsol single point, with a search for lower electronic states, in the DFT code, 4 runs (107 to 108 atoms): 311 to 528 s each on 8 vCPUs (AMD EPYC).", "RPBE single point, with a search for lower electronic states, in the DFT code, 4 runs (107 to 108 atoms): 339 to 693 s each on 8 vCPUs (AMD EPYC).", "r²SCAN single point, with a search for lower electronic states, in the DFT code (108 atoms): 371 s on 16 vCPUs (AMD EPYC)."]}